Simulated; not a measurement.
{"formula": "Hf2CuSb3", "space_group": "P-4m2", "property": "electric field gradients and quadrupole couplings", "method": {"name": "r²SCAN", "program": "dft", "known_error": "In our tests on 74 crystals, 83 quadrupole couplings of various elements lay typically 10% from the measured ones, and within 25% four times in five, though small ones can be far off."}, "notes": ["The gradients are for atoms at rest. Vzz is the tensor's principal value of largest size. A coupling is the size of eQVzz/h, for the isotope's tabulated quadrupole moment Q (Stone, IAEA, INDC(NDS)-0833, 2021). A site's number counts its element's sites in the structure's order.", "Spin–orbit coupling is left out, which can move the gradients at and beside Hf and Sb. In our tests it moved some heavy elements' by next to nothing, and Bi's in Bi₂Se₃ by over half."], "caution": "Some of these results are doubtful; see the notes after them.", "structure": {"cell": {"a": 3.903, "c": 8.549}, "sites": [["Hf", "2g", 0, 0.5, 0.2631], ["Cu", "1a", 0, 0, 0], ["Sb", "1b", 0.5, 0.5, 0], ["Sb", "2g", 0, 0.5, 0.6237]], "relaxed_in": "r²SCAN", "starting_structure": "a measured one from the Crystallography Open Database"}, "values": {"sites": {"Hf": {"Vzz_1e21_V_per_m2": -3.54, "asymmetry": 0.26, "isotope": "177Hf", "quadrupole_coupling_size_MHz": 288, "highest_NQR_line_MHz": 61.3}, "Cu": {"Vzz_1e21_V_per_m2": 3.56, "asymmetry": 0.0, "Vzz_axis": "along c", "isotope": "63Cu", "quadrupole_coupling_size_MHz": 19.0, "highest_NQR_line_MHz": 9.48}, "Sb1": {"Vzz_1e21_V_per_m2": -18.0, "asymmetry": 0.0, "isotope": "121Sb", "quadrupole_coupling_size_MHz": 236, "highest_NQR_line_MHz": 70.7}, "Sb2": {"Vzz_1e21_V_per_m2": 8.97, "asymmetry": 0.69, "isotope": "121Sb", "quadrupole_coupling_size_MHz": 118, "highest_NQR_line_MHz": 32.8}}}, "ground_state": {"method": "r²SCAN", "program": "dft", "energy_above_hull_meV_per_atom": 53, "magnetic_order": "none"}, "notes_on_the_results": {"notes": ["By Löwdin's projections, Cu's d orbitals hold 9.72 electrons, and dxy + dx²−y² − (dxz + dyz)/2 − dz² is −0.02, with z along the axis of Vzz. These counts move charge from anions to cations, so they compare only between sites with like neighbours, and to about 0.03 electron. A positive imbalance makes Vzz more positive, but uneven p orbitals, which aren't counted, often outweigh it.", "At Hf, Sb1 and Sb2, a coarser mesh of k-points may change the gradient by up to a quarter, or by 0.04 × 10²¹ V/m² where it is small."]}, "run_times": {"this_property": ["r²SCAN single point with electric field gradients (6 atoms, 3,072 k-points): 20 s on 16 vCPUs (AMD EPYC).", "r²SCAN single point with electric field gradients (6 atoms, 1,440 k-points): 38 s on 4 vCPUs (AMD EPYC).", "r²SCAN single point (6 atoms, 648 k-points): 33 s on 4 vCPUs (AMD EPYC).", "Together these used 10 vCPU-minutes."]}}